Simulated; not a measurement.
{"material": "amorphous SiO₂/largely crystalline HfO₂ with an oxide layer of 75% Y and 25% Mg", "family": "dipole layers between amorphous silica and largely crystalline hafnia", "design": {"dopant": "Mg", "codopant": "Y", "share": 75}, "added_cations_1e14_per_cm2": {"Mg": 1.81, "Y": 5.44}, "method": "Learned potentials made this structure. NEP89 quenched the two films, and PET-MAD relaxed them, and then, with every mass set to 25 u, melted the middle of the stack at 5000 K, held it at 3200 K for 4.5 ps, cooled it to 1400 K in 9 ps and then to 100 K, and relaxed it. r²SCAN at 500 eV (PAW, Γ point, dipole correction) then relaxed it for up to 12 steps, towards 0.12 eV/Å. Atoms tagged 0 stayed where the potentials put them, and those tagged 2 moved as one body. The undoped stacks' and crystalline oxides' values were calculated beforehand in the DFT code, with the same PAW files. A threshold shift is the vacuum step of a blank, which is the same stack with a layer of HfO₂, less this stack's.", "check_against_measurements": "This method missed its check: for six elements, differences between mean shifts were 0.32 V off, where 0.25 was allowed and predicting no change gives 0.44. That supports a large change's direction, and not its size. The other quantities are unchecked. Measured with Y alone, in other stacks: −0.14 V for 0.1 nm of its oxide, and −0.22 V for 0.7 nm (Zheng et al., IEEE Transactions on Electron Devices, 2022).", "limits": "There is no silicon channel, gate metal or fixed charge, and the layer was put at the interface by hand. The potentials have no explicit long-range electrostatics. PET-MAD's energies favour large dipoles more than r²SCAN's do, so it probably exaggerates differences between layers. The slab's free faces can set its gap. The melt's height is fixed by an assumed volume for each oxide, which the added thickness mostly repeats.", "note": "This is one small glass. Its step scatters from glass to glass by 0.6 to 1.2 V, depending on the layer, so only the mean of many is a prediction. A state's shares are as the DFT code divides it among the atoms, and another division would give other shares.", "zero_of_the_shifts": "The blank only adds HfO₂ to HfO₂, which should shift nothing, yet its vacuum step lies 0.26 ± 0.05 V from that of the stack with no layer, for an unknown cause. So the zero of these shifts is unsure by about that much, and those from the blank were mostly more negative than the measured ones.", "threshold_shift_of_all_cells_V": {"mean": -0.417, "standard_error": 0.074, "cells": 127, "mean_from_the_stack_with_no_layer": -0.151}, "r2SCAN": {"vacuum_step_hafnia_less_silica_eV": -0.716, "slab_gap_eV": 4.35, "highest_filled_state_shares": {"O": 0.95, "Si": 0.0, "Hf": 0.04, "Y": 0.0, "Mg": 0.01}, "lowest_empty_state_shares": {"O": 0.41, "Si": 0.0, "Hf": 0.58, "Y": 0.01, "Mg": 0.0}, "threshold_shift_V": -0.387, "largest_force_left_eV_per_angstrom": 0.115, "dopants": {"Mg": {"effective_coordination_number": 4.98, "oxygen_bond_angstrom": 2.032, "share_of_its_oxygens_on_Si": 0.2, "share_of_its_oxygens_on_Hf": 0.7}, "Y": {"effective_coordination_number": 5.05, "oxygen_bond_angstrom": 2.258, "share_of_its_oxygens_on_Si": 0.55, "share_of_its_oxygens_on_Hf": 0.52}}, "Si_O_Si_bridges": 40, "oxygens_on_one_Si": 16, "O_O_bonds": 0}, "structure_from_the_learned_potentials": {"cell_angstrom": [10.5, 10.5, 29.0], "elements": "O Si O Si O O Si Si O Si O Si O O O O Si O O O O Si Si O O O Si O O O O O Si O O O O Si O O O O Si O O Si Si Si O O O Si O O Si O O O O O O Si Si O O O O O Si Si Si Si O O O O O Hf O Hf O Hf O O O O Hf O O O Hf O O O Hf Hf O O O O O Hf O O O Hf O O O O O Hf Hf Hf Hf Hf Hf O O Hf O O O O Hf Hf O Hf O O Hf O Hf O O O O Hf Hf Hf O O O O Y O Y O O Y O O Mg O O O Mg O O Y O Y Y", "tags": "1100011110000011101010000110011010101000100101000000110010011111111111001212111211112212122112111112212212221221121221222122121222221111221212111111111111111111111", "positions_angstrom": [[3.638, 10.342, 13.944], [0.054, 5.368, 16.004], [5.775, 4.204, 5.648], [0.482, 7.724, 6.292], [7.397, 4.171, 7.658], [3.227, 4.009, 10.058], [5.492, 9.542, 10.931], [3.2, 7.344, 12.462], [10.159, 6.757, 15.175], [7.151, 4.893, 6.212], [1.87, 5.605, 8.527], [2.647, 4.184, 8.538], [4.549, 8.046, 6.55], [10.038, 4.964, 7.523], [7.09, 2.441, 9.767], [5.701, 5.341, 10.688], [6.117, 6.756, 9.984], [0.224, 9.252, 5.747], [7.577, 7.56, 9.779], [6.677, 8.81, 7.663], [1.86, 0.414, 15.834], [1.114, 0.074, 6.2], [10.056, 5.0, 5.892], [2.691, 8.866, 8.453], [0.391, 0.531, 7.568], [0.895, 3.574, 11.8], [4.284, 4.61, 11.172], [0.072, 7.45, 7.867], [1.223, 1.496, 5.419], [10.37, 5.716, 10.08], [9.297, 1.269, 14.972], [8.544, 4.627, 5.388], [2.654, 9.39, 10.037], [0.797, 4.043, 5.412], [4.341, 3.524, 12.326], [3.434, 2.932, 5.703], [6.766, 10.042, 10.049], [5.918, 7.465, 7.181], [4.088, 4.281, 7.802], [10.306, 6.548, 5.41], [4.422, 7.962, 13.4], [8.363, 1.619, 7.753], [0.286, 5.98, 8.548], [8.94, 3.738, 10.97], [2.669, 10.062, 6.253], [8.748, 7.668, 15.137], [9.507, 0.617, 8.376], [7.537, 9.067, 9.008], [5.611, 6.534, 8.473], [2.092, 7.518, 6.24], [8.942, 9.605, 8.48], [4.738, 3.371, 6.606], [10.398, 9.955, 13.254], [9.63, 1.381, 9.851], [7.131, 2.637, 8.143], [1.788, 3.089, 7.665], [10.02, 5.689, 12.571], [5.706, 2.26, 7.376], [6.842, 6.506, 6.244], [8.516, 8.163, 13.606], [4.097, 10.122, 10.384], [8.416, 2.243, 10.695], [4.97, 9.468, 13.832], [5.309, 7.917, 10.814], [3.467, 5.83, 11.962], [2.535, 8.177, 11.212], [5.853, 9.936, 12.486], [1.445, 10.35, 10.396], [2.727, 0.992, 14.657], [10.229, 4.654, 11.389], [1.808, 2.898, 6.028], [3.081, 8.616, 6.888], [0.337, 5.709, 17.605], [1.909, 9.058, 23.608], [3.656, 10.291, 18.006], [5.409, 9.056, 23.604], [5.343, 5.441, 20.021], [0.043, 6.604, 19.45], [8.897, 5.473, 20.003], [3.66, 2.658, 23.17], [8.453, 2.803, 19.575], [4.011, 1.405, 19.325], [9.062, 9.061, 15.922], [4.773, 4.755, 15.624], [3.662, 4.128, 21.78], [7.161, 4.126, 21.789], [5.372, 9.458, 17.287], [1.918, 6.615, 23.553], [0.653, 2.963, 18.417], [0.158, 4.13, 21.792], [7.158, 2.654, 23.175], [5.96, 9.711, 15.075], [3.532, 2.922, 17.964], [8.908, 6.614, 23.56], [3.722, 6.717, 19.487], [10.396, 1.445, 19.373], [1.609, 4.874, 15.636], [7.053, 6.144, 18.276], [1.922, 5.247, 19.847], [1.912, 3.806, 23.6], [7.163, 1.401, 21.589], [7.093, 4.3, 19.336], [3.667, 6.656, 21.594], [0.151, 1.404, 21.594], [9.359, 8.034, 18.951], [5.412, 5.245, 22.076], [0.156, 9.376, 21.795], [7.162, 6.654, 21.598], [6.772, 3.856, 17.273], [3.658, 9.376, 21.788], [8.907, 3.805, 23.608], [8.372, 2.543, 16.145], [2.042, 4.284, 18.024], [3.66, 7.907, 23.181], [1.861, 9.466, 18.108], [0.159, 7.909, 23.188], [8.909, 5.246, 22.084], [1.919, 0.588, 19.815], [5.41, 1.362, 23.54], [7.159, 7.906, 23.184], [3.658, 1.401, 21.589], [8.844, 0.137, 19.986], [7.161, 9.373, 21.79], [5.41, 6.612, 23.554], [6.126, 5.936, 16.552], [0.157, 2.658, 23.178], [5.446, 0.15, 20.022], [5.41, 10.49, 22.071], [0.161, 6.657, 21.603], [8.907, 9.057, 23.612], [1.907, 10.493, 22.077], [5.406, 3.804, 23.601], [5.154, 2.802, 16.319], [5.603, 1.161, 17.571], [3.418, 5.838, 17.731], [1.874, 7.876, 19.388], [1.907, 1.366, 23.545], [8.907, 10.493, 22.078], [7.142, 1.189, 19.276], [1.912, 5.246, 22.078], [3.625, 2.296, 15.059], [8.905, 1.363, 23.551], [0.196, 0.009, 17.91], [5.754, 2.724, 19.63], [0.048, 7.718, 12.817], [5.012, 7.621, 16.348], [8.083, 10.472, 13.76], [5.004, 8.101, 18.947], [9.48, 4.207, 15.851], [2.546, 3.742, 13.472], [2.047, 7.157, 13.59], [1.851, 1.675, 13.452], [0.095, 10.355, 15.408], [8.477, 1.254, 17.636], [7.087, 9.504, 18.207], [8.461, 1.351, 12.034], [8.966, 9.665, 17.835], [1.909, 8.288, 16.566], [7.591, 6.662, 15.546], [0.458, 1.08, 11.879], [6.684, 2.209, 15.171], [3.049, 6.799, 15.707], [7.203, 7.774, 19.636]]}, "structure_after_r2SCAN": {"cell_angstrom": [10.5, 10.5, 29.0], "elements": "O Si O Si O O Si Si O Si O Si O O O O Si O O O O Si Si O O O Si O O O O O Si O O O O Si O O O O Si O O Si Si Si O O O Si O O Si O O O O O O Si Si O O O O O Si Si Si Si O O O O O Hf O Hf O Hf O O O O Hf O O O Hf O O O Hf Hf O O O O O Hf O O O Hf O O O O O Hf Hf Hf Hf Hf Hf O O Hf O O O O Hf Hf O Hf O O Hf O Hf O O O O Hf Hf Hf O O O O Y O Y O O Y O O Mg O O O Mg O O Y O Y Y", "tags": "1100011110000011101010000110011010101000100101000000110010011111111111001212111211112212122112111112212212221221121221222122121222221111221212111111111111111111111", "positions_angstrom": [[3.182, 10.314, 13.834], [-0.416, 5.619, 15.611], [5.775, 4.204, 5.648], [0.482, 7.724, 6.292], [7.397, 4.171, 7.658], [3.242, 3.98, 10.036], [5.383, 9.595, 10.828], [2.977, 7.326, 12.273], [9.713, 7.027, 14.815], [7.151, 4.893, 6.212], [1.87, 5.605, 8.527], [2.647, 4.184, 8.538], [4.549, 8.046, 6.55], [10.038, 4.964, 7.523], [7.046, 2.463, 9.752], [5.714, 5.368, 10.687], [6.102, 6.786, 9.988], [0.224, 9.252, 5.747], [7.576, 7.577, 9.792], [6.677, 8.81, 7.663], [1.474, 0.722, 15.69], [1.114, 0.074, 6.2], [10.056, 5.0, 5.892], [2.691, 8.866, 8.453], [0.391, 0.531, 7.568], [0.899, 4.028, 11.87], [4.295, 4.618, 11.137], [0.072, 7.45, 7.867], [1.223, 1.496, 5.419], [10.318, 5.885, 10.08], [9.114, 1.377, 14.754], [8.544, 4.627, 5.388], [2.563, 9.447, 9.97], [0.797, 4.043, 5.412], [4.355, 3.566, 12.309], [3.434, 2.932, 5.703], [6.722, 10.057, 10.015], [5.918, 7.465, 7.181], [4.088, 4.281, 7.802], [10.306, 6.548, 5.41], [4.108, 8.037, 13.241], [8.363, 1.619, 7.753], [0.286, 5.98, 8.548], [9.01, 3.716, 10.828], [2.669, 10.062, 6.253], [8.291, 7.908, 14.666], [9.507, 0.617, 8.376], [7.537, 9.067, 9.008], [5.611, 6.534, 8.473], [2.092, 7.518, 6.24], [8.942, 9.605, 8.48], [4.738, 3.371, 6.606], [10.535, 9.848, 13.158], [9.572, 1.344, 9.855], [7.131, 2.637, 8.143], [1.788, 3.089, 7.665], [9.468, 5.81, 12.449], [5.706, 2.26, 7.376], [6.842, 6.506, 6.244], [8.189, 8.48, 13.155], [4.005, 10.186, 10.264], [8.377, 2.259, 10.664], [4.583, 9.554, 13.667], [5.259, 7.969, 10.74], [3.438, 5.853, 11.846], [2.425, 8.167, 11.014], [5.535, 10.065, 12.39], [1.331, 10.374, 10.317], [2.399, 1.108, 14.485], [10.089, 4.813, 11.387], [1.808, 2.898, 6.028], [3.081, 8.616, 6.888], [-0.211, 5.964, 17.214], [1.359, 9.316, 23.203], [3.168, 10.507, 17.664], [4.859, 9.314, 23.199], [4.835, 5.685, 19.604], [-0.455, 6.851, 19.043], [8.316, 5.78, 19.578], [3.11, 2.917, 22.765], [7.967, 3.062, 19.221], [3.452, 1.65, 18.94], [8.497, 9.282, 15.53], [4.334, 4.839, 15.208], [3.112, 4.386, 21.374], [6.612, 4.385, 21.383], [4.874, 9.652, 17.018], [1.368, 6.873, 23.147], [0.039, 3.193, 17.831], [-0.391, 4.389, 21.386], [6.609, 2.912, 22.769], [5.553, 9.89, 14.906], [3.009, 3.153, 17.613], [8.359, 6.872, 23.154], [3.21, 6.918, 19.094], [9.783, 1.745, 18.938], [1.154, 5.102, 15.356], [6.464, 6.377, 17.775], [1.377, 5.459, 19.436], [1.363, 4.065, 23.195], [6.614, 1.66, 21.183], [6.592, 4.547, 18.898], [3.118, 6.914, 21.189], [-0.398, 1.663, 21.188], [8.867, 8.272, 18.547], [4.862, 5.504, 21.671], [-0.393, 9.635, 21.389], [6.612, 6.913, 21.192], [6.466, 4.069, 16.823], [3.108, 9.634, 21.382], [8.358, 4.064, 23.203], [8.186, 2.723, 15.816], [1.524, 4.48, 17.595], [3.111, 8.166, 22.776], [1.338, 9.777, 17.786], [-0.391, 8.168, 22.782], [8.36, 5.505, 21.679], [1.407, 0.871, 19.398], [4.861, 1.621, 23.135], [6.61, 8.165, 22.779], [3.108, 1.66, 21.183], [8.322, 0.378, 19.613], [6.612, 9.632, 21.384], [4.861, 6.87, 23.148], [5.627, 6.166, 16.028], [-0.392, 2.917, 22.773], [4.905, 0.411, 19.627], [4.86, 10.748, 21.666], [-0.388, 6.915, 21.197], [8.358, 9.316, 23.207], [1.358, 10.752, 21.672], [4.857, 4.062, 23.196], [4.946, 2.928, 15.977], [5.16, 1.342, 17.222], [2.856, 6.079, 17.327], [1.366, 8.108, 18.959], [1.358, 1.625, 23.14], [8.358, 10.752, 21.672], [6.62, 1.42, 18.93], [1.363, 5.505, 21.673], [3.472, 2.277, 14.818], [8.356, 1.622, 23.146], [-0.342, 0.24, 17.562], [5.265, 3.0, 19.163], [-0.278, 7.794, 12.42], [4.455, 7.825, 16.007], [7.518, 10.78, 13.792], [4.489, 8.317, 18.613], [9.021, 4.479, 15.361], [2.525, 3.946, 13.414], [1.719, 7.073, 13.26], [1.645, 1.886, 13.273], [-0.135, 10.267, 15.155], [8.032, 1.49, 17.347], [6.597, 9.719, 17.892], [8.324, 1.396, 12.006], [8.451, 9.885, 17.454], [1.152, 8.669, 16.142], [7.072, 6.936, 15.002], [0.299, 0.987, 11.892], [6.509, 2.212, 14.854], [2.407, 7.164, 15.442], [6.733, 7.924, 19.222]]}, "run_times": ["melt and quench of 2 cells with the learned potential PET-MAD, 64 runs (163 atoms): 2,088 to 6,359 s each on 4 vCPUs (AMD EPYC, Intel Xeon).", "r²SCAN relaxation, 127 runs (163 atoms): 118 to 863 s each on 16 vCPUs (AMD EPYC, Intel Xeon).", "HSE06 single point, 4 runs (163 atoms): 732 to 803 s each on 16 vCPUs (AMD EPYC, Intel Xeon)."]}